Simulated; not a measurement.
{"material": "amorphous Si₈₁Ca₁₉ oxynitride with 14% N", "nominal_atomic_percent": {"Ca": 7.06, "N": 8.8, "O": 54.05, "Si": 30.09}, "how_its_cells_were_made": "The learned potential PET-MAD-S 1.6 cooled 6 melts of about 99 atoms (starting temperature 4100 to 4400 K) at 91 to 98 K/ps, with its pressure corrected to DFT's, to 45% of their starting temperature, and then to 300 K in a few ps. VASP, in r²SCAN+rVV10 without spin, then relaxed each glass's atoms and volume at 0 K. Springs kept the hot anions from pairing. So fast a quench leaves more disorder than a real glass has, and the composition may really crystallise or unmix.", "cell": "Number 5 of 6. One cell's values scatter about the glass's.", "atoms_in_the_cell": {"Ca": 7, "N": 10, "O": 54, "Si": 31}, "structure": {"method": "A learned potential's quench, last relaxed in r²SCAN+rVV10 by our DFT code.", "cubic_cell_side_angstrom": 11.344, "positions_angstrom": {"Ca": [[1.52, 2.83, 8.23], [3.94, 0.65, 6.96], [8.39, 8.27, 3.73], [10.74, 6.3, 0.71], [8.84, 10.98, 10.36], [1.98, 5.91, 3.51], [9.57, 2.35, 0.84]], "N": [[5.66, 0.62, 2.43], [8.05, 7.34, 7.87], [7.24, 9.51, 9.45], [7.15, 3.38, 4.55], [6.77, 5.06, 6.68], [5.74, 7.09, 8.74], [4.4, 1.91, 4.64], [4.1, 0.63, 0.07], [3.57, 9.34, 6.77], [0.54, 7.21, 10.15]], "O": [[2.93, 2.81, 6.64], [1.4, 0.52, 0.4], [0.83, 8.86, 6.23], [7.24, 5.09, 1.18], [7.2, 3.47, 9.0], [0.76, 9.9, 1.87], [7.78, 10.22, 3.16], [10.85, 8.77, 3.86], [10.53, 6.59, 7.13], [9.08, 5.33, 5.31], [5.45, 2.12, 9.69], [6.81, 0.8, 4.81], [3.38, 10.94, 3.67], [3.13, 6.33, 9.34], [10.17, 0.21, 0.84], [8.24, 1.52, 2.79], [2.68, 4.03, 4.16], [3.95, 8.86, 2.04], [9.08, 6.7, 2.19], [3.09, 1.67, 2.27], [10.99, 4.09, 6.56], [4.9, 9.04, 4.49], [6.11, 10.09, 6.87], [8.63, 2.94, 6.97], [5.26, 5.72, 10.92], [2.18, 8.61, 3.79], [11.24, 3.92, 0.65], [4.92, 11.04, 8.93], [7.21, 5.91, 3.8], [5.87, 7.54, 6.12], [5.88, 9.97, 0.66], [4.35, 8.13, 10.85], [8.71, 1.96, 10.25], [11.1, 1.63, 6.82], [0.75, 7.23, 2.1], [6.87, 0.86, 11.27], [11.27, 9.86, 10.66], [2.98, 1.35, 8.98], [9.54, 8.79, 6.03], [2.0, 5.51, 0.36], [0.26, 6.0, 4.75], [7.31, 0.63, 8.6], [1.22, 4.52, 9.71], [6.08, 7.45, 1.38], [8.95, 4.02, 2.71], [1.71, 11.23, 6.82], [1.58, 1.61, 4.82], [11.03, 10.98, 5.17], [2.38, 2.84, 0.09], [1.55, 9.32, 8.66], [10.26, 8.78, 8.6], [9.8, 2.5, 4.7], [7.64, 7.01, 10.67], [6.02, 2.47, 6.76]], "Si": [[7.23, 7.88, 9.3], [3.63, 9.36, 3.54], [0.71, 0.7, 5.82], [1.33, 4.04, 11.34], [1.73, 6.1, 10.13], [8.53, 2.8, 3.73], [5.63, 0.23, 0.75], [2.73, 1.38, 0.72], [0.3, 8.72, 9.52], [0.8, 8.62, 2.84], [8.15, 5.45, 2.48], [5.05, 8.99, 6.16], [2.01, 9.58, 7.13], [6.57, 6.29, 0.33], [4.18, 0.95, 3.23], [6.56, 6.66, 7.31], [7.13, 1.9, 9.76], [4.31, 0.99, 9.76], [7.15, 3.5, 7.43], [5.05, 8.63, 0.89], [6.03, 2.19, 5.16], [10.06, 2.79, 6.28], [9.58, 7.86, 7.44], [6.44, 10.58, 8.45], [0.21, 10.8, 0.64], [2.84, 2.76, 5.05], [10.63, 5.56, 5.88], [10.93, 9.37, 5.36], [7.49, 4.97, 5.13], [4.56, 6.81, 9.9], [7.15, 0.3, 3.28]]}}, "density": {"method": "The volume that VASP's r²SCAN+rVV10 gave after the learned potential's quench.", "known_error": "It was 4% from the measured density (root mean square) in 45 oxide glasses and dense films.", "g_per_cm3": 2.45}, "thermal_conductivity": {"method": "Calculated by the harmonic theory of Allen and Feldman, in r²SCAN+rVV10 without spin, by our plane-wave PAW DFT code. That relaxed the cell's atoms again at its volume, to 0.003 eV/Å, and found its force constants by perturbation theory, at 500 eV and Γ. They were interpolated to 4×4×4 wavevectors, with the long-ranged forces of the Born charges. A mode's diffusivity sums its couplings to the others by the heat flux, and we gave that sum's delta function a Gaussian's standard deviation of 1.5 meV, which is four spacings of the lower half of the modes. The modes have Bose–Einstein statistics, and the structure is frozen at every temperature. Anharmonicity, the long free paths of sound waves, any electrons' heat and a film's interfaces are left out.", "known_error": "It usually reads low, and it failed its check on films. For about 55 bulk oxide glasses at room temperature, it gave a median 0.8 of the measured value, and 0.65 to 1.1 for eight in ten. About a quarter of those were measured as diffusivities, which we multiplied by our own heat capacities. For 19 oxide and nitride films the median was 0.8 too, but that range was 0.5 to 1.6, and it predicted the changes between one laboratory's films no better than assuming none. In–Zn and In–Ga–Zn oxides read 0.45 to 0.75, and no oxide of Hf or Zr could be checked. Other temperatures are nearly unchecked, and the cold values can be much lower still, as Si₃N₄'s was at 100 K.", "at_300_k_w_per_m_k": 0.795, "along_x_y_and_z_at_300_k_w_per_m_k": [0.713, 0.837, 0.836], "by_temperature_w_per_m_k": {"100 K": 0.382, "150 K": 0.541, "200 K": 0.652, "250 K": 0.734, "300 K": 0.795, "400 K": 0.88, "500 K": 0.933, "600 K": 0.968}}, "dielectric_response": {"method": "Perturbation theory in r²SCAN+rVV10 by our DFT code, on a shifted 2×2×2 mesh, with the ions' part from the harmonic modes at Γ. One soft mode can dominate that part in a cell.", "known_error": "These weren't themselves checked against measurements. In 356 oxide cells both constants were a median 2% above those of a method in VASP, whose static constant erred by about 25% against measured oxides. That one was 1.6 to 1.8 times too high for five of nine films with much La or Zr, and only 0.4 to 0.6 of the four highest measured constants, those of Nb₂O₅, SrTa₂O₆, LaLuO₃ and a bismuth borate.", "electronic_dielectric_constant": 2.49, "static_dielectric_constant": 5.95, "mean_born_charges_e": {"Ca": 2.35, "N": -2.07, "O": -1.71, "Si": 3.12}}, "run_times": ["r²SCAN+rVV10 relaxation, perturbation theory with a field and Allen–Feldman sums in our DFT code (102 atoms): 425 s on 16 vCPUs (AMD EPYC)."]}